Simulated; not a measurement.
{"formula": "Cs2Sb", "space_group": "Pnma", "property": "the band gap as a Kohn–Sham gap plus an explicit derivative discontinuity", "method": {"name": "the GLLB-SC potential, starting from the crystal as relaxed in r²SCAN+rVV10", "program": "GPAW 26.7.0", "run_in": "GLLB-SC", "in_general": "Kuisma and colleagues' potential (2010) models exact exchange, and jumps when an electron is added. It runs self-consistently on the ground state's structure, in any antiferromagnetic order, without spin–orbit coupling. Against measured gaps (Tran and Blaha's list, 2017), at measured cells, ours err by 0.35 eV without bias for 29 common s–p semiconductors. They average 0.8 eV too high for 19 wide-gap insulators, and 0.9 too low for four copper(I) compounds. GPAW gives the levels and the discontinuity, and our own scripts find the band edges. Any check in JDFTx uses pseudopotentials from an atomic solver of our own, since it can't read GPAW's files."}, "structure": {"cell": {"a": 16.051, "b": 6.346, "c": 11.129}, "sites": [["Cs", "4c", 0.0048, 0.25, 0.1727], ["Cs", "4c", 0.207, 0.25, 0.9123], ["Cs", "4c", 0.255, 0.25, 0.245], ["Cs", "4c", 0.4416, 0.25, 0.918], ["Sb", "4c", 0.1665, 0.25, 0.569], ["Sb", "4c", 0.347, 0.25, 0.5959]], "relaxed_in": "r²SCAN+rVV10", "starting_structure": "a measured one from the Crystallography Open Database"}, "values": {"band_gap_in_GLLB-SC_in_eV": 1.56, "excess_of_the_least_direct_gap_over_the_band_gap_in_GLLB-SC_in_eV": 0.07}, "notes_on_the_results": {"notes": ["Band gap in GLLB-SC, by GPAW, on the structure that r²SCAN+rVV10 gave: 1.56 eV, indirect, from a point near k = (0.39, 0.3, 0.04) to Γ. The least direct gap is 1.62 eV, at Γ. Here k is in the reciprocal axes of the conventional cell.", "The Kohn–Sham levels lie 0.98 eV apart, and the derivative discontinuity raises the empty ones by 0.57 eV.", "Band gap in r²SCAN+rVV10 itself, by our DFT code in the ground state: 0.59 eV, indirect, from a point near k = (0.37, 0.26, 0) to Γ."]}, "run_times": {"this_calculation": ["GPAW, GLLB-SC ground state and band-edge search (24 atoms, 24 k-points): 73 min on 16 vCPUs (Intel Xeon)."]}}